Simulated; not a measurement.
{"formula": "Sr3ScP3", "space_group": "P2_1/c", "property": "point defect", "of": {"defect": "interstitial P"}, "method": {"name": "HSE06 supercell at one k-point, with the atoms held where r²SCAN+rVV10 left them after a search in PBEsol, and corrected for its size", "program": "VASP 6.6.1, with our DFT code for the band gap and the permittivities, and pydefect 0.10.1 for the correction"}, "notes": ["Charges from +5 to −3 were calculated, in a supercell of 56 atoms whose images lie 11.6 Å apart. There, at one mean-value k-point, away from Γ, VASP relaxed 29 defect structures with PBEsol, and then, with r²SCAN+rVV10, the best at each charge that the defect held. A relaxation stops, often at its first step in the second functional, once it is predicted to gain under 4 meV more in the first or 8 meV in the second, and that gain is counted. One that runs out of steps may have up to 50 meV left. The size correction (after Kumagai and Oba) uses a static permittivity of 13.9 to 14.9 by axis.", "VASP then ran HSE06 on six of the defect's structures and on the perfect cell, with the atoms held. Those are the states that were stable in r²SCAN or might become so, and the hybrid hasn't tested any other charge. The valence-band top is the perfect cell's highest level, moved by r²SCAN's step from its k-point to the true top, and the gap of 2.3 eV is HSE06's by our DFT code.", "Each charge's spin was chosen at a k-point that splits degenerate levels, and in PBEsol unless another came close there, so a higher one may be the true one. Only its likeliest places were calculated, so a lower one may have been missed. Only the nearest neighbours are listed, so longer bonds may be left out.", "The remaining notes are on the crystal's structure and ground state.", "The gap in r²SCAN+rVV10 is typically 20 to 30% too narrow, by our tests."], "caution": "Some of these results are doubtful; see the notes after them.", "structure": {"cell": {"a": 8.717, "b": 7.664, "c": 12.157, "beta": 96.72}, "sites": [["Sr", "4e", 0.0901, 0.1666, 0.1269], ["Sr", "4e", 0.3125, 0.7356, 0.79], ["Sr", "4e", 0.4008, 0.2336, 0.9201], ["Sc", "4e", 0.1716, 0.5882, 0.0486], ["P", "4e", 0.0842, 0.0584, 0.3644], ["P", "4e", 0.2584, 0.6068, 0.5131], ["P", "4e", 0.3805, 0.0766, 0.6636]], "relaxed_in": "r²SCAN+rVV10", "starting_structure": "a calculated one from the Alexandria database"}, "values": {"host_band_gap_eV": 2.35, "stable_charges": null, "transition_levels": [{"charges": "+4/+3", "above_valence_band_eV": null, "below_conduction_band_eV": null}, {"charges": "+3/+1", "above_valence_band_eV": null, "below_conduction_band_eV": null}, {"charges": "+1/-1", "above_valence_band_eV": null, "below_conduction_band_eV": null}]}, "ground_state": {"method": "r²SCAN+rVV10", "program": "our DFT code", "energy_above_hull_meV_per_atom": 33, "magnetic_order": "none"}, "notes_on_the_results": {"notes": ["As the Fermi level rises through the gap, the defect's charge seems to go from +4 to +3, then +1, then −1. (+4/+3) isn't settled, and came out 0.01 eV above the valence-band top and 2.33 eV below the conduction-band bottom. (+3/+1) isn't settled, and came out 0.44 eV above the valence-band top and 1.91 eV below the conduction-band bottom. It takes more than one electron at once (negative U), and there the charge +2 lies 0.13 eV higher. (+1/−1) isn't settled: at a charge of 0, the search for a trapped hole found only one that has at most a quarter of its orbital on any one atom, and whose depth this method can't give. Such a carrier can still be a small polaron that one atom shares with its neighbours. By r²SCAN or r²SCAN+rVV10, with the self-interaction taken out, most that we examined had over two thirds of their orbital on seven atoms. Whatever that state's energy, the charges +1 and −1 cross 0.97 eV above the valence-band top and 1.38 eV below the conduction-band bottom, so the acceptor level is at least that deep. The charge of +1 may not be stable at all, since the state at a charge of 0 may lie lower.", "Counting from the valence-band top, the study from r²SCAN+rVV10's energies, in the same gap, has (+4/+3) at 0.06 eV; (+3/+1) at 0.41 eV; (+1/−1) unsettled at 0.90 eV.", "At a charge of −1, it has 1 P at 2.17 Å and 1 Sc at 2.54 Å. At a charge of +1, it has 2 P at 2.23 Å and 1 Sc at 2.70 Å. At a charge of +3, it has 3 P at 2.22 to 2.25 Å. At a charge of +4, with one unpaired electron and 33% of the atoms' spin on one P, it has 3 P at 2.16 to 2.19 Å.", "That near the valence-band top, and at so high a charge, (+4/+3) may not lie in the gap at all, given the error of the correction for the cell's size.", "The remaining notes are on the crystal's structure and ground state.", "The crystal lies 33 meV per atom above another structure of this formula, one built by analogy with a form of Sr₃InP₃, in space group Pnma."], "on_the_method": {"known_error": "This sort of defect wasn't checked systematically, but donors' levels deeper than 0.1 eV were 0.3 eV from measured ones on average, and anion vacancies' 0.5 eV."}}, "run_times": {"this_property": ["Our DFT code, r²SCAN single point (28 atoms, 18 k-points): 25 s on 4 vCPUs (Intel Xeon).", "Our DFT code, r²SCAN single point (28 atoms, 48 k-points): 15 s on 16 vCPUs (AMD EPYC).", "Our DFT code, r²SCAN single point with band energies, 4 runs (28 atoms): from 14 s (18 k-points, bands at 24 k-points) to 28 s (18 k-points, bands at 58 k-points) on 16 vCPUs, summing to 77 s.", "Our DFT code, HSE06 single point with band energies (28 atoms, 12 k-points, bands at 3 k-points): 4.4 min on 32 vCPUs (Intel Xeon).", "Our DFT code, r²SCAN DFPT Γ-point phonons, permittivity and Born charges with their ground state (28 atoms, 18 k-points, further k-points of its own for the field's response): 5.0 min on 16 vCPUs (Intel Xeon).", "pydefect, finite-size charge corrections, 44 runs: 1 to 5 s each on 4 vCPUs, summing to 1.7 min.", "Its runs, timed or not, include those on the perfect crystal, and the semilocal search for the defect's structures."]}}